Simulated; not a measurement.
{"formula": "YTa2N4", "space_group": "Cmcm", "property": "orbital make-up of the electronic states", "method": {"name": "r²SCAN, with Löwdin's projections of the states", "program": "our DFT code", "known_error": "In our tests on 61 crystals, our DFT code and VASP agreed within 0.05 eV on a centre and 1 point on a share nine times in ten, but another choice of orbitals often changes a share by 10 to 60% of itself, and typically moves a centre by 0.1 eV, or by 0.3 for an early metal's d and 0.7 for a metal's p."}, "notes": ["Our DFT code projects the states on free atoms' orbitals, made orthogonal by Löwdin's method, and our own script averages over energy, so counts and shares are approximate.", "A shell's centre is the mean energy of the middle 80% of its filled states, over all its element's atoms, and its marks are the means around their 10% and 90% points. Its count includes its share of the bonds, so a formally empty shell has one too.", "What a shell has below the lowest energy that is counted, as in the 2s bands of N, O and F, is left out, so its count can be short.", "Energies are from the Fermi level, and states are counted down to −12 eV. A shell may have gaps between its marks, so its centre is a mean and needn't be a level. Weight in a distant band can pull a mark far out, and the centre too.", "Densities of states are of both spins, and are converged to about 5%, except beside narrow peaks and in dips. Those at the Fermi level are averaged over about 0.1 eV, so beside a steep edge they take in its tail.", "The rest of the states lies in shells that aren't named, such as most elements' outer s, or in no orbital, as between the atoms. Most metals' empty p shells aren't projected on, so their neighbours' counts and shares take in part of that weight.", "The d shell of Y is wide enough to take in part of the neighbours' states, so its weight in the filled states and at the Fermi level can be too high.", "These states are calculated without spin–orbit coupling, which would split Ta 5d."], "structure": {"cell": {"a": 3.115, "b": 10.164, "c": 10.323}, "sites": [["Y", "4c", 0, 0.1166, 0.25], ["Ta", "8f", 0, 0.3711, 0.068], ["N", "4a", 0, 0, 0], ["N", "4c", 0, 0.4437, 0.25], ["N", "8f", 0, 0.2681, 0.6119]], "relaxed_in": "r²SCAN", "starting_structure": "a calculated one from the Open Quantum Materials Database"}, "values": {"filled_shells": {"Y 4d": {"electrons_per_atom": 1.4, "centre_eV": -4.79, "lower_mark_eV": -6.9, "upper_mark_eV": -2.8}, "Ta 5d": {"electrons_per_atom": 2.8, "centre_eV": -5.4, "lower_mark_eV": -7.3, "upper_mark_eV": -2.0}, "N 2p": {"electrons_per_atom": 4.1, "centre_eV": -4.83, "lower_mark_eV": -7.1, "upper_mark_eV": -2.7}}, "states_at_the_fermi_level_per_eV_per_atom": 0.16, "mean_states_per_eV_per_atom_in_ranges_from_the_fermi_level": {"−1.5 to 0 eV": 0.076, "−0.3 to 0 eV": 0.097, "0 to 0.3 eV": 0.19, "0 to 1.5 eV": 0.36}, "shares_at_the_fermi_level_percent": {"Ta 5d": 72, "N 2p": 22, "Y 4d": 2, "the rest": 4}, "states_at_the_fermi_level_per_eV_per_atom_of_its_element": {"Y 4d": 0.026, "Ta 5d": 0.4, "N 2p": 0.062}}, "ground_state": {"method": "r²SCAN", "program": "our DFT code", "energy_above_hull_meV_per_atom": 0, "magnetic_order": "none"}, "notes_on_the_results": {"notes": ["Within 1.5 eV of the Fermi level the density of states, per eV and atom and averaged over about 0.1 eV, is highest (0.61) at +1.40 eV. Within 1.5 eV of the Fermi level it is lowest (0.063) at −0.65 eV."]}, "run_times": {"this_property": ["Our DFT code, r²SCAN single point with density of states (14 atoms, 576 k-points, 3,388-point k-mesh for the density of states): 34 s on 16 vCPUs (AMD EPYC)."]}}